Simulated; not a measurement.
{"formula": "Pb4InSb3O13", "space_group": "R3m", "property": "effective masses", "method": {"name": "r²SCAN without spin–orbit coupling or phonons, as the bare bands' conductivity masses, averaged over each edge's carriers at 300 K", "program": "The DFT code and BoltzTraP2 26.3.1", "known_error": "We have no test on bands as narrow as its holes', whose masses depend strongly on the functional, and whose real carriers often hop as small polarons, while in our tests the electrons' masses of 12 semiconductors were 8% off HSE06's."}, "notes": ["A carrier's mass is the harmonic mean over directions.", "The distance to the next band is the least at one k-point, among the states within 0.1 eV of the edge.", "Spin–orbit coupling on its heavy atoms can change the masses markedly.", "Coordinates of k are in the reciprocal axes of the conventional cell.", "The remaining notes are on the crystal's structure and ground state.", "The gap of an oxide of Zn, Cd, In or tetravalent Sn in r²SCAN is often half the real one.", "With spin–orbit coupling a gap in r²SCAN is usually too narrow, so it needn't be nearer the real one than the gap without."], "structure": {"cell": {"a": 7.522, "c": 18.351}, "sites": [["Pb", "3a", 0, 0, 0], ["Pb", "9b", 0.1668, 0.8332, 0.8303], ["In", "3a", 0, 0, 0.4972], ["Sb", "9b", 0.1672, 0.8328, 0.3303], ["O", "3a", 0, 0, 0.8763], ["O", "9b", 0.1304, 0.8696, 0.6817], ["O", "9b", 0.1426, 0.8574, 0.4357], ["O", "9b", 0.193, 0.807, 0.2259], ["O", "9b", 0.2019, 0.7981, 0.9782]], "relaxed_in": "r²SCAN", "starting_structure": "a calculated one from the Materials Project"}, "values": {"electron_mass_mₑ": 0.32, "electron_masses_by_direction_mₑ": {"in the ab plane": 0.33, "along c": 0.29}, "electron_density_of_states_mass_mₑ": 0.31, "effective_density_of_conduction_states_at_300_K_per_cm3": 4.4e+18, "conduction_bottom_at": "Γ", "distance_to_the_next_conduction_band_eV": 1.32, "hole_mass_mₑ": 5.8, "hole_masses_by_direction_mₑ": {"in the ab plane": 7.3, "along c": 4.2}, "hole_density_of_states_mass_mₑ": 14, "effective_density_of_valence_states_at_300_K_per_cm3": 1.3e+21, "valence_top_at": "near k = (0.33, 0, 1.33)", "distance_to_the_next_valence_band_eV": 0.0}, "ground_state": {"method": "r²SCAN", "program": "dft", "energy_above_hull_meV_per_atom": 0, "magnetic_order": "none"}, "run_times": {"this_property": ["r²SCAN single point with band energies, 2 runs (21 atoms, 3×3×3 k-mesh): 12 s (bands at 1 k-point) and 30 s (bands at 32 k-points) on 4 vCPUs (Intel Xeon).", "r²SCAN single point with band energies, 5 runs (21 atoms, 3×3×3 k-mesh): from 12 s (bands at 41 k-points) to 61 s (bands at 197 k-points) on 16 vCPUs (Intel Xeon), summing to 3.6 min.", "BoltzTraP2, band interpolation and Boltzmann transport (21 atoms, 4 bands, 461 irreducible k-points): 11 s on 4 vCPUs (AMD EPYC).", "Together these used 61 vCPU-minutes."]}}